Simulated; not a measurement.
{"formula": "Sr2InSn2", "space_group": "P4/mnc", "property": "orbital make-up of the electronic states", "method": {"name": "r²SCAN, with Löwdin's projections of the states", "program": "our DFT code", "known_error": "In our tests on 61 crystals, our DFT code and VASP agreed within 0.05 eV on a centre and 1 point on a share nine times in ten, but another choice of orbitals often changes a share by 10 to 60% of itself, and typically moves a centre by 0.1 eV, or by 0.3 for an early metal's d and 0.7 for a metal's p."}, "notes": ["Our DFT code projects the states on free atoms' orbitals, made orthogonal by Löwdin's method, and our own script averages over energy, so counts and shares are approximate.", "A shell's centre is the mean energy of the middle 80% of its filled states, over all its element's atoms, and its marks are the means around their 10% and 90% points. Its count includes its share of the bonds, so a formally empty shell has one too.", "Energies are from the Fermi level, and states are counted down to −17 eV. A shell may have gaps between its marks, so its centre is a mean and needn't be a level. Weight in a distant band can pull a mark far out, and the centre too.", "Densities of states are of both spins, and are converged to about 5%, except beside narrow peaks and in dips. Those at the Fermi level are averaged over about 0.1 eV, so beside a steep edge they take in its tail.", "The rest of the states lies in shells that aren't named, such as most elements' outer s, or in no orbital, as between the atoms. Most metals' empty p shells aren't projected on, so their neighbours' counts and shares take in part of that weight.", "The empty d shell of Sr is projected on for the shares, and not for the counts.", "The d shell of Sr is wide enough to take in part of the neighbours' states, so its weight at the Fermi level can be too high.", "These states are calculated without spin–orbit coupling, which would split In 5p and Sn 5p."], "values": {"filled_shells": {"In 5s": {"electrons_per_atom": 1.4, "centre_eV": -5.39, "lower_mark_eV": -8.0, "upper_mark_eV": -2.1}, "In 5p": {"electrons_per_atom": 2.3, "centre_eV": -2.48, "lower_mark_eV": -7.2, "upper_mark_eV": -0.6}, "Sn 5s": {"electrons_per_atom": 1.6, "centre_eV": -7.26, "lower_mark_eV": -8.8, "upper_mark_eV": -3.5}, "Sn 5p": {"electrons_per_atom": 3.3, "centre_eV": -2.06, "lower_mark_eV": -5.2, "upper_mark_eV": -0.7}}, "states_at_the_fermi_level_per_eV_per_atom": 0.25, "mean_states_per_eV_per_atom_in_ranges_from_the_fermi_level": {"−1.5 to 0 eV": 0.54, "−0.3 to 0 eV": 0.15, "0 to 0.3 eV": 0.49, "0 to 1.5 eV": 0.46}, "shares_at_the_fermi_level_percent": {"Sr 4d": 32, "Sn 5p": 31, "In 5p": 18, "In 5s": 9, "Sn 5s": 6, "the rest": 4}, "states_at_the_fermi_level_per_eV_per_atom_of_its_element": {"Sr 4d": 0.2, "In 5s": 0.11, "In 5p": 0.22, "Sn 5s": 0.04, "Sn 5p": 0.19}}, "structure": {"cell": {"a": 7.98, "c": 10.137}, "sites": [["Sr", "8h", 0.1677, 0.3264, 0], ["In", "4e", 0, 0, 0.2122], ["Sn", "8g", 0.1307, 0.6307, 0.25]], "relaxed_in": "r²SCAN", "starting_structure": "a calculated one from the Alexandria database"}, "ground_state": {"method": "r²SCAN", "program": "our DFT code", "energy_above_hull_meV_per_atom": 69, "magnetic_order": "none"}, "notes_on_the_results": {"notes": ["Within 1.5 eV of the Fermi level the density of states, per eV and atom and averaged over about 0.1 eV, is highest (0.86) at −1.40 eV. It stays above half of that from −2.88 to −0.43 eV, which reaches beyond those 1.5 eV. Within 1.5 eV of the Fermi level it is lowest (0.14) at −0.15 eV.", "The remaining notes are on the crystal's structure and ground state.", "Another structure of this formula, one from Alexandria in space group C2/m, lies 26 meV per atom below the crystal."]}, "run_times": {"this_property": ["Our DFT code, r²SCAN single point with density of states, 2 runs (20 atoms, 100 k-points, 567-point k-mesh for the density of states): 72 to 74 s each on 16 vCPUs (Intel Xeon).", "Of these, the runs added for the analysis of the shells (methods run: r²SCAN) used 19 vCPU-minutes.", "Of these, the runs added for the analysis of the Fermi level (methods run: r²SCAN) used 20 vCPU-minutes.", "A calculation may also rest on runs that weren't added for it."]}}